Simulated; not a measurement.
{"formula": "C9H12O5", "space_group": "P-1", "property": "effective masses", "method": {"name": "r²SCAN+rVV10 without spin–orbit coupling or phonons, as the bare bands' conductivity masses, averaged over each edge's carriers at 300 K", "program": "The DFT code and BoltzTraP2 26.3.1"}, "notes": ["A carrier's mass is the harmonic mean over directions.", "The distance to the next band is the least at one k-point, among the states within 0.1 eV of the edge.", "A density-of-states mass gives the effective density of states at 300 K, and can lie under the conductivity mass where a band isn't parabolic.", "Values are capped at 50 mₑ. A heavier mass is only rough, and the interpolation's noise can make it far too light.", "Coordinates of k are in the reciprocal axes of the conventional cell.", "The remaining notes are on the crystal's structure and ground state.", "In a crystal of molecules, the gap in r²SCAN+rVV10 was typically 35 to 45% narrower than by G₀W₀ in our tests."], "values": {"electron_mass_mₑ": 4.8, "electron_masses_by_direction_mₑ": {"at 2° from [011]": 1.8, "at 21° from [110]": 25, "at 28° from [1−11]": "over 50"}, "electron_density_of_states_mass_mₑ": 10, "effective_density_of_conduction_states_at_300_K_per_cm3": 8.1e+20, "conduction_bottom_at": "zone-boundary point k = (0.5, 0, 0)", "distance_to_the_next_conduction_band_eV": 0.11, "hole_mass_mₑ": 13, "hole_masses_by_direction_mₑ": {"along a": 7.0, "along b": 11, "normal to the ab plane": "over 50"}, "hole_density_of_states_mass_mₑ": 8.9, "effective_density_of_valence_states_at_300_K_per_cm3": 6.6e+20, "valence_top_at": "zone-boundary point k = (0, 0.5, −0.5)", "distance_to_the_next_valence_band_eV": 0.0}, "structure": {"cell": {"a": 5.568, "b": 7.619, "c": 10.235, "alpha": 101.99, "beta": 96.64, "gamma": 90.94}, "sites": [["C", "2i", -0.0037, 0.1573, 0.1489], ["C", "2i", 0.1654, 0.1399, 0.8219], ["C", "2i", 0.1631, 0.7137, 0.6016], ["C", "2i", 0.1566, 0.4498, 0.1623], ["C", "2i", 0.222, 0.945, 0.8265], ["C", "2i", 0.2645, 0.0457, 0.6233], ["C", "2i", 0.305, 0.8761, 0.6842], ["C", "2i", 0.4, 0.2514, 0.8291], ["C", "2i", 0.4716, 0.1833, 0.6855], ["H", "2i", 0.0352, 0.1962, 0.8888], ["H", "2i", 0.1028, 0.5821, 0.2097], ["H", "2i", 0.2, 0.4707, 0.5067], ["H", "2i", 0.2047, 0.449, 0.0619], ["H", "2i", 0.2234, 0.0199, 0.5144], ["H", "2i", 0.3095, 0.4085, 0.2238], ["H", "2i", 0.3698, 0.9335, 0.9037], ["H", "2i", 0.3632, 0.3942, 0.8468], ["H", "2i", 0.3518, 0.876, 0.3138], ["H", "2i", 0.4708, 0.2909, 0.6299], ["H", "2i", 0.4955, 0.8454, 0.6935], ["H", "2i", 0.463, 0.7711, 0.0913], ["O", "2i", 0.0511, 0.6691, 0.8456], ["O", "2i", 0.0609, 0.1236, 0.6844], ["O", "2i", 0.0587, 0.2918, 0.4256], ["O", "2i", 0.1895, 0.0952, 0.1264], ["O", "2i", 0.2999, 0.5797, 0.5608]], "relaxed_in": "r²SCAN+rVV10", "starting_structure": "a measured one from the Crystallography Open Database"}, "ground_state": {"method": "r²SCAN+rVV10", "program": "dft", "energy_above_hull_meV_per_atom": 192, "magnetic_order": "none"}, "notes_on_the_results": {"notes": ["The conduction band comes within 0.02 eV of its bottom at the zone-boundary point k = (0, 0.5, −0.5) too.", "Electrons, whose edge lies at the zone-boundary point k = (0.5, 0, 0): 1.77 mₑ at 2° from [011], 25.0 at 21° from [110] and 67 at 28° from [1−11], with a harmonic mean of 4.84. Their band comes within 0.02 eV of that edge at the zone-boundary point k = (0, 0.5, −0.5), where the gap counts as direct. Their density-of-states mass, with all bands and valleys, is 10.1 mₑ. At the edge's own wavevector, the next band lies 0.45 eV higher. Among the states within 0.1 eV of the edge, that vertical distance falls to about 0.11 eV.", "Holes, whose edge lies at the zone-boundary point k = (0, 0.5, −0.5): 7.03 mₑ along a, 10.7 along b and 560 normal to the ab plane, with a harmonic mean of 12.6. Their density-of-states mass, with all bands and valleys, is 8.86 mₑ. At the edge's own wavevector, the next band lies 0.11 eV lower. Among the states within 0.1 eV of the edge, that vertical distance falls to zero.", "The remaining notes are on the crystal's structure and ground state.", "Its volume ends 8% smaller than in the measured structure from which it began. The calculation leaves out thermal and zero-point expansion."], "on_the_method": {"known_error": "We have no test on crystals of molecules or on bands as narrow as its electrons' and holes', whose masses depend strongly on the functional, and whose real carriers often hop as small polarons."}}, "run_times": {"this_property": ["r²SCAN+rVV10 single point with band energies, 5 runs (52 atoms, 24 k-points): from 14 s (bands at 71 k-points) to 31 s (bands at 320 k-points) on 16 vCPUs (AMD EPYC), summing to 1.9 min.", "BoltzTraP2, band interpolation and Boltzmann transport (52 atoms, 6 bands, 601 irreducible k-points): 8 s on 4 vCPUs (AMD EPYC).", "Together these used 31 vCPU-minutes."]}}